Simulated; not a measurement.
{"formula": "Zr6Pd7Ga16", "space_group": "Fm-3m", "property": "plasma frequency and Fermi velocity", "method": {"name": "r²SCAN", "program": "The DFT code and BoltzTraP2 26.3.1", "known_error": "In our tests on 28 metals, its plasma frequencies missed the measured ones by 13% in the median and were mostly too high, most of all in the magnets Fe and FeSn, at 1.7 and 2.6 times the measured."}, "notes": ["BoltzTraP2 interpolated the bands from 286 irreducible k-points. The sums over the Fermi surface are at 300 K, without spin–orbit coupling. The plasma frequency is Drude's, unscreened. All electrons are taken to have one mean free path λ, which isn't calculated. Correlations that make electrons heavier are left out."], "values": {"plasma_frequency_eV": 2.71, "rms_fermi_velocity_1e5_m_per_s": 3.19, "resistivity_times_mean_free_path_1e-16_ohm_m2": 25.9}, "structure": {"cell": {"a": 12.408}, "sites": [["Zr", "24e", 0.305, 0, 0], ["Pd", "4a", 0, 0, 0], ["Pd", "24d", 0, 0.25, 0.25], ["Ga", "32f", 0.1227, 0.1227, 0.1227], ["Ga", "32f", 0.3413, 0.3413, 0.3413]], "relaxed_in": "r²SCAN", "starting_structure": "a calculated one from the Materials Project"}, "ground_state": {"method": "r²SCAN", "program": "dft", "energy_above_hull_meV_per_atom": 50, "magnetic_order": "none"}, "notes_on_the_results": {"notes": ["On their own k-mesh, these sums have 0.46 states per eV and atom at the Fermi level."]}, "run_times": {"this_property": ["r²SCAN single point with band energies, 9 runs (29 atoms, 5×5×5 k-mesh): from 14 s (bands at 16 k-points) to 1.7 min (bands at 320 k-points) on 16 vCPUs (AMD EPYC), summing to 8.7 min.", "BoltzTraP2, band interpolation and Boltzmann transport, 5 runs (29 atoms, 7 bands): from 3 s (16 irreducible k-points) to 6 s (286 irreducible k-points) on 4 vCPUs (AMD EPYC), summing to 22 s.", "Together these used 2.4 vCPU-hours."]}}